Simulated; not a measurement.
{"formula": "PdCu4Au3", "space_group": "Pmma", "property": "orbital make-up of the electronic states", "method": {"name": "r²SCAN, with Löwdin's projections of the states", "program": "our DFT code", "known_error": "In our tests on 61 crystals, our DFT code and VASP agreed within 0.05 eV on a centre and 1 point on a share nine times in ten, but another choice of orbitals often changes a share by 10 to 60% of itself, and typically moves a centre by 0.1 eV, or by 0.3 for an early metal's d and 0.7 for a metal's p."}, "notes": ["Our DFT code projects the states on free atoms' orbitals, made orthogonal by Löwdin's method, and our own script averages over energy, so counts and shares are approximate.", "A shell's centre is the mean energy of the middle 80% of its filled states, over all its element's atoms, and its marks are the means around their 10% and 90% points. Its count includes its share of the bonds, so a formally empty shell has one too.", "Energies are from the Fermi level, and states are counted down to −12 eV. A shell may have gaps between its marks, so its centre is a mean and needn't be a level. Weight in a distant band can pull a mark far out, and the centre too.", "Densities of states are of both spins, and are converged to about 5%, except beside narrow peaks and in dips. Those at the Fermi level are averaged over about 0.1 eV, so beside a steep edge they take in its tail.", "These states are calculated without spin–orbit coupling, which would split Au 5d."], "caution": "Some of these results are doubtful; see the notes after them.", "values": {"filled_shells": {"Pd 4d": {"electrons_per_atom": 9.5, "centre_eV": -2.68, "lower_mark_eV": -5.1, "upper_mark_eV": -1.1}, "Cu 3d": {"electrons_per_atom": 9.8, "centre_eV": -2.43, "lower_mark_eV": -4.3, "upper_mark_eV": -1.5}, "Au 5d": {"electrons_per_atom": 9.7, "centre_eV": -4.83, "lower_mark_eV": -6.4, "upper_mark_eV": -2.2}}, "states_at_the_fermi_level_per_eV_per_atom": 0.27, "mean_states_per_eV_per_atom_in_ranges_from_the_fermi_level": {"−1.5 to 0 eV": 0.75, "−0.3 to 0 eV": 0.28, "0 to 0.3 eV": 0.26, "0 to 1.5 eV": 0.26}, "shares_at_the_fermi_level_percent": {"Cu 3d": 21, "Pd 4d": 10, "Au 5d": 9, "the rest": 60}, "states_at_the_fermi_level_per_eV_per_atom_of_its_element": {"Pd 4d": 0.23, "Cu 3d": 0.11, "Au 5d": 0.067}}, "structure": {"cell": {"a": 8.894, "b": 5.634, "c": 4.528}, "sites": [["Pd", "2a", 0, 0, 0], ["Cu", "4h", 0, 0.2456, 0.5], ["Cu", "4k", 0.25, 0.2452, 0.1029], ["Au", "2b", 0, 0.5, 0], ["Au", "2e", 0.25, 0, 0.5998], ["Au", "2f", 0.25, 0.5, 0.5934]], "relaxed_in": "r²SCAN", "starting_structure": "a calculated one from the Alexandria database"}, "ground_state": {"method": "r²SCAN", "program": "our DFT code", "energy_above_hull_meV_per_atom": 11, "magnetic_order": "none"}, "notes_on_the_results": {"notes": ["Within 1.5 eV of the Fermi level the density of states, per eV and atom and averaged over about 0.1 eV, is highest (2.35) at the lower end of that range. Within 1.5 eV of the Fermi level it is lowest (0.24) at +1.25 eV.", "The rest of the states lies in shells that aren't named, such as most elements' outer s, or in no orbital, as between the atoms. At the Fermi level it is so large that the named shells are a poor description. Most metals' empty p shells aren't projected on, so their neighbours' counts and shares take in part of that weight."]}, "run_times": {"this_property": ["Our DFT code, r²SCAN single point with density of states (16 atoms, 224 k-points, 1,440-point k-mesh for the density of states): 62 s on 16 vCPUs (AMD EPYC)."]}}